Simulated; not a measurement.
{"formula": "CsKMoF6", "space_group": "P-31c", "property": "Bader charges", "method": {"name": "r²SCAN+U (U = 2.7 eV on Mo), with Bader's analysis of the density", "program": "our DFT code", "known_error": "In our tests on over 100 crystals, our DFT code's and VASP's mean charges of an element differed by 0.01 e in the median, and by about 0.3 e at most, in perchlorates, where our DFT code's match a calculation with all the electrons."}, "notes": ["A Bader charge is not an oxidation state: in a salt it's usually smaller, and in an alloy it also counts how the atoms share the space.", "Our own script averages the atoms' charges, and gives any maximum of the density on a bond between two like atoms of a non-metal or metalloid to those atoms.", "The remaining notes are on the crystal's structure and ground state.", "The gap in r²SCAN+U may be too narrow, but a U on Mo or W can also open a gap in a crystal that is really a metal.", "r²SCAN+U can choose the wrong magnetic order, or give one to a crystal that really has none."], "caution": "The crystal's structure or ground state is in some doubt; see the notes after the results.", "structure": {"cell": {"a": 6.356, "c": 11.665}, "sites": [["Cs", "2b", 0, 0, 0], ["K", "2c", "1/3", "2/3", 0.25], ["Mo", "2d", "2/3", "1/3", 0.25], ["F", "12i", 0.0777, 0.4163, 0.6525]], "relaxed_in": "r²SCAN+U (U = 2.7 eV on Mo)", "starting_structure": "a calculated one from the Alexandria database"}, "values": {"mean_charges_e": {"Cs": 0.95, "K": 0.91, "Mo": 2.62, "F": -0.75}, "mean_basin_volumes_Å3": {"Cs": 38.1, "K": 20.1, "Mo": 10.5, "F": 17.5}}, "ground_state": {"method": "r²SCAN+U", "program": "our DFT code", "energy_above_hull_meV_per_atom": 40, "magnetic_order": "ferromagnetic", "kind_of_order_is_decided_in_this_method": false}, "notes_on_the_results": {"notes": ["The basins leave out 15% of the cell, where the density is under 0.001 electrons per bohr³.", "The remaining notes are on the crystal's structure and ground state.", "The magnetic order is undecided, since the lowest states are too close to rank with confidence."]}, "run_times": {"this_property": ["Our DFT code, r²SCAN+U single point with Bader charges (18 atoms, 144 k-points, spin-polarised): 28 s on 16 vCPUs (Intel Xeon)."]}}